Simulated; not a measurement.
{"formula": "Li2NpSn3Se6", "space_group": "C2/m", "property": "altermagnetism and spin splitting", "method": {"name": "r²SCAN+rVV10", "program": "dft", "known_error": "Its classing of a given order agreed with a second analysis for all 137 antiferromagnets in our tests, so it is as sure as the calculated order and structure."}, "notes": ["These values belong to the calculated collinear order, which may well not be the real one, and another order would have others.", "The values leave out spin–orbit coupling.", "The remaining notes are on the crystal's structure and ground state.", "A partly filled 5f shell has several states in r²SCAN, and a calculation can end in one that is up to 0.1 eV per atom above the lowest, with another gap and another ranking of the magnetic orders.", "The moments on neptunium are the spins alone, without the orbital moment, which opposes the spin and is usually as large or larger. The real moments on neptunium, and their order, may be quite different, or they may vanish.", "r²SCAN puts the filled 5f levels of neptunium too high and the empty ones too low, so the real gap may be much wider than r²SCAN's.", "r²SCAN+rVV10 can choose the wrong magnetic order, or give one to a crystal that really has none."], "caution": "The crystal's structure or ground state is in some doubt; see the notes after the results.", "structure": {"cell": {"a": 7.074, "b": 12.261, "c": 7.305, "beta": 107.96}, "sites": [["Li", "4g", 0, 0.3232, 0], ["Np", "2a", 0, 0, 0], ["Sn", "2d", 0, 0.5, 0.5], ["Sn", "4h", 0, 0.1648, 0.5], ["Se", "4i", 0.2411, 0, 0.7512], ["Se", "8j", 0.2428, 0.1619, 0.2278]], "relaxed_in": "r²SCAN+rVV10", "starting_structure": "a calculated one from the Alexandria database"}, "values": {"is_altermagnet": false, "largest_spin_moment_within_a_sphere_μB": 3.15}, "ground_state": {"method": "r²SCAN+rVV10", "program": "dft", "energy_above_hull_meV_per_atom": 48, "magnetic_order": "antiferromagnetic"}, "notes_on_the_results": {"notes": ["In the calculated order, spins are opposed in 2/3 of the Np–Np pairs at 7.08 Å and in none at 7.30 Å. The real crystal's pattern can be another.", "It isn't an altermagnet, since a translation takes one spin's atoms to the other's, which makes the two spins' bands the same at every k-point. None of the orders that were searched is one.", "The remaining notes are on the crystal's structure and ground state.", "The ground state's band edges weren't searched for again with spin–orbit coupling, so its gap with that may be too wide."]}}